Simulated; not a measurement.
{"formula": "K3Tb3HfS8", "space_group": "R-3m", "property": "relaxed structure and formation energy", "method": {"name": "r²SCAN+rVV10", "program": "our DFT code"}, "notes": ["A learned potential took the relaxation's first steps, and DFT finished it. No distortion of lower symmetry was looked for, except any that an order of spins or orbitals brings, so the crystal may be unstable against one.", "The values with spin–orbit coupling rest on a further run, with no atom moved. All the others leave it out.", "The hull is built from a list of measured and predicted phases of these elements, in the same method. Most of those were relaxed by a learned potential and then loosely by DFT, which in a few left the potential's cell as it was.", "A label such as S1 counts that element's sites, in the structure's order.", "The formation energy is relative to bcc K, hcp Tb (taken without spin, though weak 5d moments would lower that metal by about 20 meV per atom in r²SCAN with 4f frozen), hcp Hf and orthorhombic S₈.", "Our list of phases has no other structure of this formula, so none was compared.", "Tb is calculated as trivalent, with its 4f electrons held in the core, so their moment and levels are left out. Its PAW file is pslibrary's, regenerated with an added f projector that was set by agreement with VASP.", "Holding 4f in the core leaves false steps in formation energy from one lanthanide to the next. The energy above the hull mostly cancels these steps. A frozen 4f shell overstates the lanthanides' contraction. In our r²SCAN tests against measured cells, insulators' volumes were typically 2% too large with Pr or Nd and 1 to 2% too small with Dy to Tm, against 0.5% too large with Y, La or Lu.", "The gap in r²SCAN+rVV10 is usually too narrow, but the 4f levels that are left out, above all Pr's and Tb's, can really lie inside a wide gap, and make the real one narrower still.", "Its values with spin–orbit coupling are our DFT code's without it, plus the changes that VASP finds in r²SCAN, since our DFT code can't add it with our PAW files that hold 4f electrons in the core."], "values": {"formation_energy_eV_per_atom": -2.121, "energy_above_hull_meV_per_atom": 5, "band_gap_eV": 2.25, "gap_is_direct": true, "least_direct_gap_eV": 2.25, "density_g_per_cm3": 4.29, "volume_Å3_per_atom": 26.54, "magnetic_order_without_4f_moments": "none", "formation_energy_with_spin_orbit_eV_per_atom": -2.115, "band_gap_with_spin_orbit_eV": 2.19, "least_direct_gap_with_spin_orbit_eV": 2.19, "dimensions_of_bonding": 3, "is_polar": false, "nearest_neighbours_Å": {"Hf–S": 2.58, "Tb–S": 2.73, "K–S": 3.15}, "neighbours": {"K": "6 S (2 at 3.15 and 4 at 3.16 Å) [KS₆ octahedron, angles 72 to 108°]", "Tb": "6 S (2 at 2.73 and 4 at 2.75 Å) [TbS₆ octahedron, angles 81 to 99°]", "Hf": "6 S at 2.58 Å [HfS₆ octahedron]", "S1": "3 Tb at 2.73 Å and 3 K at 3.15 Å", "S2": "1 Hf at 2.58 Å, 2 Tb at 2.75 Å and 2 K at 3.16 Å"}, "shortest_distances_of_other_pairs_Å": {"K–K": 3.95, "Tb–Tb": 3.95, "Tb–Hf": 3.95}, "lowest_mixture_of_other_formulas": [{"formula": "KTbS2", "space_group": "R-3m", "share_of_atoms": 0.667, "formation_energy_eV_per_atom": -2.202, "structure_is_from": "the Materials Project"}, {"formula": "K2Hf3S7", "space_group": "P-1", "share_of_atoms": 0.2, "formation_energy_eV_per_atom": -1.803, "structure_is_from": "our own calculations"}, {"formula": "Tb2HfS5", "space_group": "Pnma", "share_of_atoms": 0.133, "formation_energy_eV_per_atom": -2.227, "structure_is_from": "the Materials Project"}], "energy_above_that_mixture_meV_per_atom": 5}, "structure": {"cell": {"a": 7.89, "c": 22.151}, "sites": [["K", "9d", 0.5, 0, 0.5], ["Tb", "9e", 0.5, 0, 0], ["Hf", "3a", 0, 0, 0], ["S", "6c", 0, 0, 0.2651], ["S", "18h", 0.1568, 0.8432, 0.065]], "relaxed_in": "r²SCAN+rVV10", "before_relaxation": {"source": "a calculated one from the Alexandria database", "space_group": "R-3m", "cell": {"a": 7.948, "c": 22.525}, "sites": [["K", "9d", 0.5, 0, 0.5], ["Tb", "9e", 0.5, 0, 0], ["Hf", "3a", 0, 0, 0], ["S", "6c", 0, 0, 0.266], ["S", "18h", 0.1565, 0.8435, 0.064]]}}, "notes_on_the_results": {"notes": ["Through its 6 S, Tb shares edges with 4 Tb and 2 Hf. Through its 6 S, Hf shares edges with 6 Tb. That count leaves out K.", "The relaxed crystal is itself among the listed phases, one from Alexandria.", "No moments survive from a start with parallel spins.", "The band gap is direct, at Γ.", "In VASP's r²SCAN, the gap with spin–orbit coupling is 2.23 eV, against 2.30 eV without it."], "on_the_method": {"known_error": "On compounds with a large volume per atom in our tests, it missed measured formation enthalpies by 0.06 eV per atom and volumes by 1.7% on average. Its competing phases and elements may have used any of our builds. Put on one zero, their energies agreed within 0.13 meV per atom in nine of ten, but about one magnetic run in fifty ended in another state."}}, "run_times": {"relaxation_and_ground_state": ["The learned potential PET-OMat, first guess at the structure, which DFT may not use (15 atoms): 7 s on 4 vCPUs (AMD EPYC).", "Our DFT code, r²SCAN+rVV10 single point, 2 runs (15 atoms): 26 s (100 k-points) and 30 s (25 k-points, spin-polarised) on 4 vCPUs (Intel Xeon).", "Our DFT code, r²SCAN+rVV10 relaxation (15 atoms, 25 k-points, 5 steps): 24 s on 4 vCPUs (Intel Xeon).", "Our DFT code, r²SCAN+rVV10 single point with band energies (15 atoms, 25 k-points, bands at 38 k-points): 12 s on 16 vCPUs (Intel Xeon).", "Our DFT code, r²SCAN+rVV10 single point with band energies (15 atoms, 25 k-points, bands at 3 k-points): 14 s on 4 vCPUs (Intel Xeon)."]}}